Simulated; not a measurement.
{"formula": "LaNb7O12", "space_group": "P2_1/c", "property": "Seebeck coefficient against doping and temperature", "of": {"carriers": "holes"}, "method": {"name": "Boltzmann equation at a constant relaxation time, on r²SCAN's bands with spin–orbit coupling", "program": "The DFT code and BoltzTraP2 26.3.1", "known_error": "In our tests on 18 doped crystals with gaps under 1 eV in r²SCAN, it missed 76 measured coefficients by 24 μV/K in the median, and nine in ten by under 100. Our checks add no k-points between the lines that a note describes, so a value can occasionally be off by several times what they show, above all where many bands cross near an edge, as in a supercell."}, "notes": ["The undoped values hang on the gap, and the coefficient above all on the assumption that electrons and holes have the same relaxation time. At 300 K they hold only for a perfect crystal, since a real one's defects can outnumber so few carriers.", "Each mass is that of one parabolic band with as many holes and the same conductivity or Seebeck coefficient. Those are of the holes alone, and count the undoped crystal's own among them.", "The values without an axis are for grains of all orientations side by side. In so low a symmetry the axes are the conductivity's principal ones, which are found anew at each doping and temperature.", "While one sign of carrier conducts, the coefficient depends on how the relaxation time changes with energy, and not on its length. The second set of values has scattering in proportion to the density of states, which in doped crystals missed measurements by more, nearly always falling short, and sometimes had the wrong sign.", "The highest power factor is sought among the dopings of 10¹⁷ to 10²¹ per cm³ that give the coefficient the carriers' own sign, and leave the Fermi level within 0.5 eV of the gap.", "Doping only moves the Fermi level in the static crystal's bands, which is crude at 10²¹ per cm³. Phonon drag and polarons are left out, and whether the crystal can be so doped or so heated isn't calculated."], "caution": "Some of these results are doubtful; see the notes after them.", "structure": {"cell": {"a": 10.797, "b": 9.226, "c": 10.341, "beta": 104.35}, "sites": [["La", "4e", 0.3335, 0.017, 0.0508], ["Nb", "4e", -0.0001, 0.1146, 0.8398], ["Nb", "4e", 0.1489, 0.6273, 0.9613], ["Nb", "4e", 0.1553, 0.1254, 0.6176], ["Nb", "4e", 0.2799, 0.1159, 0.4075], ["Nb", "4e", 0.2824, 0.6235, 0.2324], ["Nb", "4e", 0.4118, 0.6343, 0.0319], ["Nb", "4e", 0.419, 0.1192, 0.6846], ["O", "2a", 0, 0, 0], ["O", "2c", 0, 0, 0.5], ["O", "4e", 0.0043, 0.2323, 0.6839], ["O", "4e", 0.1363, 0.741, 0.621], ["O", "4e", 0.1388, 0.5056, 0.7839], ["O", "4e", 0.1508, 0.0089, 0.7937], ["O", "4e", 0.1508, 0.236, 0.9541], ["O", "4e", 0.2809, 0.7291, 0.4208], ["O", "4e", 0.2912, 0.2313, 0.2206], ["O", "4e", 0.4139, 0.7304, 0.6873], ["O", "4e", 0.4238, 0.2491, 0.0186], ["O", "4e", 0.4292, 0.502, 0.3562], ["O", "4e", 0.4309, 0.5007, 0.8621]], "relaxed_in": "r²SCAN", "starting_structure": "a calculated one from the Materials Project"}, "values": {"net_doping_per_cm3": [1e+18, 1e+19, 1e+20, 1e+21], "seebeck_coefficient_microvolt_per_K": {"300 K": [588, 391, 206, 46], "600 K": [250, 458, 277, 88], "900 K": [21, 127, 295, 124]}, "seebeck_coefficient_with_scattering_by_density_of_states_microvolt_per_K": {"300 K": [513, 316, 136, 24], "600 K": [316, 408, 225, 48], "900 K": [78, 164, 256, 81]}, "seebeck_coefficient_by_axis_microvolt_per_K": {"best conducting": {"300 K": [590, 393, 208, 40], "600 K": [324, 460, 274, 82], "900 K": [77, 182, 296, 117]}, "second": {"300 K": [607, 410, 225, 54], "600 K": [283, 470, 287, 88], "900 K": [29, 136, 299, 122]}, "third": {"300 K": [538, 341, 150, 46], "600 K": [-46, 406, 257, 124], "900 K": [-135, null, 280, 170]}}, "conductivity_over_relaxation_time_1e18_per_ohm_m_s": {"300 K": [0.011, 0.11, 0.97, 6.4], "600 K": [0.017, 0.071, 0.66, 4.7], "900 K": [0.14, 0.15, 0.47, 3.4]}, "conductivity_over_relaxation_time_by_axis_1e18_per_ohm_m_s": {"best conducting": {"300 K": [0.017, 0.17, 1.6, 10], "600 K": [0.024, 0.11, 1.1, 7.3], "900 K": [0.19, 0.21, 0.74, 5.3]}, "second": {"300 K": [0.01, 0.1, 0.97, 7.8], "600 K": [0.017, 0.077, 0.73, 5.5], "900 K": [0.15, 0.16, 0.53, 3.9]}, "third": {"300 K": [0.0049, 0.047, 0.38, 1.1], "600 K": [0.0081, 0.023, 0.2, 1.2], "900 K": [0.077, 0.072, 0.15, 1.1]}}, "undoped_seebeck_coefficient_microvolt_per_K": {"300 K": 47, "600 K": 19, "900 K": 9}, "undoped_seebeck_coefficient_with_scattering_by_density_of_states_microvolt_per_K": {"300 K": 408, "600 K": 135, "900 K": 67}, "undoped_seebeck_coefficient_by_axis_microvolt_per_K": {"best conducting": {"300 K": 22, "600 K": 84, "900 K": 64}, "second": {"300 K": 167, "600 K": 53, "900 K": 16}, "third": {"300 K": -57, "600 K": -199, "900 K": -142}}, "undoped_conductivity_over_relaxation_time_1e18_per_ohm_m_s": {"300 K": 2e-05, "600 K": 0.015, "900 K": 0.14}, "undoped_conductivity_over_relaxation_time_by_axis_1e18_per_ohm_m_s": {"best conducting": {"300 K": 3e-05, "600 K": 0.021, "900 K": 0.19}, "second": {"300 K": 1.7e-05, "600 K": 0.015, "900 K": 0.15}, "third": {"300 K": 1.3e-05, "600 K": 0.0087, "900 K": 0.078}}, "undoped_carriers_of_each_sign_per_cm3": {"300 K": 980000000000000.0, "600 K": 1.1e+18, "900 K": 1.5e+19}, "fermi_level_below_the_valence_band_top_eV": {"300 K": [-0.11, -0.05, 0.01, 0.13], "600 K": [-0.27, -0.18, -0.05, 0.1], "900 K": [-0.29, -0.27, -0.14, 0.06]}, "conductivity_mass_in_electron_masses": {"300 K": [2.6, 2.6, 2.9, 4.4], "600 K": [4.1, 4.1, 4.2, 6.0], "900 K": [6.0, 6.1, 6.2, 8.2]}, "seebeck_mass_in_electron_masses": {"300 K": [2.1, 2.1, 2.2, 1.5], "600 K": [2.0, 2.0, 2.0, 1.5], "900 K": [1.8, 1.8, 1.8, 1.6]}, "highest_power_factor_over_relaxation_time_1e10_W_per_m_K2_s": {"300 K": 4.5, "600 K": 6.3, "900 K": 6.5}, "doping_at_that_power_factor_per_cm3": {"300 K": 2e+20, "600 K": 3e+20, "900 K": 4e+20}, "seebeck_coefficient_at_that_power_factor_microvolt_per_K": {"300 K": 156, "600 K": 188, "900 K": 190}, "gap_of_these_bands_eV": 0.61}, "ground_state": {"method": "r²SCAN", "program": "dft", "energy_above_hull_meV_per_atom": 0, "magnetic_order": "none"}, "notes_on_the_results": {"notes": ["The undoped crystal's own electrons and holes change the coefficient by 10 μV/K or more up to 10¹⁹ per cm³ at 600 K and up to 10²⁰ at 900 K, and the second set's often at heavier doping and lower temperature too. Those values hang on the gap, and on giving electrons and holes the same relaxation time. r²SCAN usually makes a gap too narrow.", "The bands have a gap of 0.61 eV, against a gap of 0.61 eV without spin–orbit coupling. r²SCAN puts empty f bands too low and filled ones too high, so these results would be unreliable if the narrow f bands of La lay near a band edge, which this calculation doesn't tell.", "Within 0.3 eV of their top, the valence bands have maxima at Γ (one valley) and at the zone-boundary point k = (0, 0.5, 0) (one valley, 0.28 eV lower). Here k is in the reciprocal axes of the conventional cell. Valleys with a barrier of under 15 meV between them count as one. Where two bands cross, the interpolation can make the crossing look like a valley.", "The sums count the calculated bands' states within 1.2 eV of the band edges, with BoltzTraP2's limit on the Fermi function's argument (fd._FD_XMAX) set to 60. For the second set, our script finds the mean squared velocity at each energy in bins of 0.005 meV, on up to eight randomly shifted k-meshes.", "BoltzTraP2 interpolated the bands from 191 k-points that symmetry leaves distinct, and misses further points near the edges by about 2 meV. The crystal's lattice planes lie up to 10.5 Å apart, so each k-point near a band edge was put on a line of 12 across the zone, at right angles to those planes. As a check, the sums were repeated with lines of half as many, and with a Fourier series that is smoother from one line to the next, each time with other random shifts. That changes the given tables of Seebeck coefficients and conductivities by 4% or less, with a coefficient's size taken as at least 86 μV/K and at most 500. Any that it changes by over 5%, or doesn't give, is null, as is an axis's coefficient wherever its conductivity is. So is any mass or power factor that rests on one, or itself changes by over 10%, or whose best doping isn't settled.", "The remaining notes are on the crystal's structure and ground state.", "At its size, the gap in r²SCAN is typically 20 to 40% too narrow, by our tests, and can be under half the real one."]}, "run_times": {"this_property": ["r²SCAN+SOC single point with band energies, 4 runs (80 atoms, 24 k-points): from 3.2 min (bands at 5 k-points) to 4.8 min (bands at 35 k-points) on 16 vCPUs (Intel Xeon), summing to 17 min.", "r²SCAN+SOC single point with band energies, 3 runs (80 atoms, 24 k-points): from 5.5 min to 18 min (both of those: bands at 44 k-points) on 16 vCPUs (Intel Xeon), summing to 39 min.", "BoltzTraP2, band interpolation and Boltzmann transport, 3 runs (80 atoms, 37 bands): from 10 s (113 irreducible k-points) to 14 s (191 irreducible k-points) on 4 vCPUs (AMD EPYC), summing to 35 s.", "BoltzTraP2, band interpolation and search for valleys (80 atoms, 37 bands, 66 irreducible k-points): 3 s on 4 vCPUs (AMD EPYC).", "Together these used 15 vCPU-hours."]}}